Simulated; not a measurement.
{"formula": "Bi2OSe2", "space_group": "P4/nmm", "property": "Seebeck coefficient against doping and temperature", "of": {"carriers": "electrons"}, "method": {"name": "Boltzmann equation at a constant relaxation time, on HSE06's bands with spin–orbit coupling, as our own script fitted them to its levels and r²SCAN's", "program": "The DFT code and BoltzTraP2 26.3.1", "known_error": "In our tests on 16 doped crystals with gaps under 1 eV in r²SCAN, it missed 66 measured coefficients by 20 μV/K in the median, and nine in ten by under 70. Our checks add no k-points between the lines that a note describes, so a value can occasionally be off by several times what they show, above all where many bands cross near an edge, as in a supercell."}, "notes": ["The undoped values hang on the gap, and the coefficient above all on the assumption that electrons and holes have the same relaxation time. At 300 K they hold only for a perfect crystal, since a real one's defects can outnumber so few carriers.", "Each mass is that of one parabolic band with as many electrons and the same conductivity or Seebeck coefficient. Those are of the electrons alone, and count the undoped crystal's own among them.", "While one sign of carrier conducts, the coefficient depends on how the relaxation time changes with energy, and not on its length. The second set of values has scattering in proportion to the density of states, which in doped crystals missed measurements by more, nearly always falling short, and sometimes had the wrong sign.", "Doping only moves the Fermi level in the static crystal's bands, which is crude at 10²¹ per cm³. Phonon drag and polarons are left out, and whether the crystal can be so doped or so heated isn't calculated.", "The remaining notes are on the crystal's structure and ground state.", "The ground state's two gaps alone don't show whether spin–orbit coupling has inverted the bands.", "Without spin–orbit coupling, the gap in r²SCAN+rVV10 of a compound of Pb, Bi or Po can be far wider than the real one, as it is in PbTe and Bi₂Te₃.", "With spin–orbit coupling a gap in r²SCAN+rVV10 is usually too narrow, unless the bands are inverted, so it needn't be nearer the real one than the gap without."], "caution": "Some of these results are doubtful; see the notes after them.", "values": {"net_doping_per_cm3": [1e+18, 1e+19, 1e+20, 1e+21], "seebeck_coefficient_microvolt_per_K": {"300 K": [-445, -246, -68, -23], "600 K": [-352, -306, -120, -47], "900 K": [-125, -260, -161, -70]}, "seebeck_coefficient_with_scattering_by_density_of_states_microvolt_per_K": {"300 K": [-435, -236, -55, 3], "600 K": [-375, -287, -93, 8], "900 K": [-182, -256, -122, 5]}, "seebeck_coefficient_by_axis_microvolt_per_K": {"a": {"300 K": [-445, -246, -68, -23], "600 K": [-352, -306, -120, -46], "900 K": [-125, -260, -160, -69]}, "c": {"300 K": [null, null, null, null], "600 K": [null, null, null, -155], "900 K": [null, null, null, -178]}}, "conductivity_over_relaxation_time_1e18_per_ohm_m_s": {"300 K": [0.22, 2.2, 18, 82], "600 K": [0.29, 1.9, 17, 83], "900 K": [1.3, 2.2, 15, 83]}, "conductivity_over_relaxation_time_by_axis_1e18_per_ohm_m_s": {"a": {"300 K": [0.33, 3.3, 27, 120], "600 K": [0.43, 2.9, 25, 120], "900 K": [2.0, 3.3, 23, 120]}, "c": {"300 K": [null, null, null, null], "600 K": [null, null, null, 2.5], "900 K": [null, null, null, 3.0]}}, "undoped_seebeck_coefficient_microvolt_per_K": {"300 K": -260, "600 K": -141, "900 K": -94}, "undoped_seebeck_coefficient_with_scattering_by_density_of_states_microvolt_per_K": {"300 K": -452, "600 K": -228, "900 K": -160}, "undoped_seebeck_coefficient_by_axis_microvolt_per_K": {"a": {"300 K": -260, "600 K": -141, "900 K": -94}, "c": {"300 K": null, "600 K": null, "900 K": null}}, "undoped_conductivity_over_relaxation_time_1e18_per_ohm_m_s": {"300 K": 0.00097, "600 K": 0.19, "900 K": 1.3}, "undoped_conductivity_over_relaxation_time_by_axis_1e18_per_ohm_m_s": {"a": {"300 K": 0.0014, "600 K": 0.29, "900 K": 1.9}, "c": {"300 K": null, "600 K": null, "900 K": null}}, "undoped_carriers_of_each_sign_per_cm3": {"300 K": 2800000000000000.0, "600 K": 6.4e+17, "900 K": 4.9e+18}, "fermi_level_above_the_conduction_band_bottom_eV": {"300 K": [-0.08, -0.02, 0.09, 0.49], "600 K": [-0.19, -0.08, 0.08, 0.47], "900 K": [-0.21, -0.15, 0.05, 0.45]}, "conductivity_mass_in_electron_masses": {"300 K": [0.13, 0.13, 0.15, 0.34], "600 K": [0.15, 0.15, 0.17, 0.34], "900 K": [0.17, 0.17, 0.19, 0.34]}, "seebeck_mass_in_electron_masses": {"300 K": [0.69, 0.66, 0.5, 0.78], "600 K": [0.56, 0.55, 0.49, 0.79], "900 K": [0.51, 0.51, 0.49, 0.8]}, "highest_power_factor_over_relaxation_time_1e10_W_per_m_K2_s": {"300 K": 15, "600 K": 27, "900 K": 41}, "doping_at_that_power_factor_per_cm3": {"300 K": 2e+19, "600 K": 5e+19, "900 K": 1e+21}, "seebeck_coefficient_at_that_power_factor_microvolt_per_K": {"300 K": -177, "600 K": -173, "900 K": -70}, "with_a_coefficient_of_at_least_100_microvolt_per_K": {"highest_power_factor_over_relaxation_time_1e10_W_per_m_K2_s": {"900 K": 39}, "doping_at_that_power_factor_per_cm3": {"900 K": 9e+19}, "seebeck_coefficient_at_that_power_factor_microvolt_per_K": {"900 K": -166}}, "gap_of_these_bands_eV": 0.48}, "structure": {"origin_choice": 2, "cell": {"a": 4.04, "c": 14.621}, "sites": [["Bi", "2c", 0.25, 0.25, 0.0835], ["Bi", "2c", 0.25, 0.25, 0.6365], ["O", "2a", 0.75, 0.25, 0], ["Se", "2c", 0.25, 0.25, 0.3999], ["Se", "2c", 0.25, 0.25, 0.8168]], "relaxed_in": "r²SCAN+rVV10", "starting_structure": "a calculated one from the Materials Project"}, "ground_state": {"method": "r²SCAN+rVV10", "program": "dft", "energy_above_hull_meV_per_atom": 32, "magnetic_order": "none"}, "notes_on_the_results": {"notes": ["The bands are r²SCAN's, corrected by a fit to HSE06's own levels at 36 k-points. Near the edges the fit misses a point that is left out of it by about 6 meV, on average.", "The bands have a gap of 0.48 eV, against a gap of 0.39 eV in r²SCAN with spin–orbit coupling. HSE06 was made self-consistent on a thin k-mesh, which can widen a narrow gap by about 0.05 eV.", "The sums count the calculated bands' states within 1.2 eV of the band edges, with BoltzTraP2's limit on the Fermi function's argument (fd._FD_XMAX) set to 60. For the second set, our script finds the mean squared velocity at each energy in bins of 0.005 meV, on up to eight randomly shifted k-meshes.", "BoltzTraP2 interpolated the bands from 439 k-points that symmetry leaves distinct, and misses further points near the edges by about 2 meV. The crystal's lattice planes lie up to 14.6 Å apart, so each k-point near a band edge was put on a line of 12 across the zone, at right angles to those planes. As a check, the sums were repeated with lines of half as many, and with a Fourier series that is smoother from one line to the next, each time with other random shifts. That changes the given tables of Seebeck coefficients and conductivities by 4% or less, with a coefficient's size taken as at least 86 μV/K and at most 500. The values along an axis are null wherever it conducts under 2% as well as the best, since the fit's errors of a few meV can exceed the bands' own dispersion along it.", "The undoped crystal's own electrons and holes change the coefficient by 10 μV/K or more up to 10¹⁸ per cm³ at 600 K and up to 10¹⁹ at 900 K, and the second set's often at heavier doping and lower temperature too. Those values hang on the gap, and on giving electrons and holes the same relaxation time.", "The values without an axis are for grains of all orientations side by side. It can conduct under 5% as well along c as it does at best, so the coefficient there is of little use, and a few carriers of the other sign can set it.", "The highest power factor is sought among the dopings of 10¹⁷ to 10²¹ per cm³ that give the coefficient the carriers' own sign, and leave the Fermi level within 0.5 eV of the gap. At 900 K it is still rising at one of those limits. At 900 K its coefficient is under 100 μV/K in size, so the carriers' own conduction of heat would leave a poor thermoelectric."]}, "run_times": {"this_property": ["r²SCAN single point, 2 runs (10 atoms): 14 s (243 k-points) and 17 s (36 k-points) on 4 vCPUs.", "r²SCAN single point with band energies, 4 runs (10 atoms, 36 k-points): from 13 s (bands at 36 k-points) to 17 s (bands at 58 k-points) on 4 vCPUs (AMD EPYC), summing to 63 s.", "r²SCAN+SOC single point with band energies, 8 runs (10 atoms, 36 k-points): from 14 s (bands at 30 k-points) to 39 s (bands at 57 k-points) on 16 vCPUs, summing to 3.6 min.", "r²SCAN+SOC single point with band energies, 2 runs (10 atoms, 36 k-points): 22 s (bands at 4 k-points) and 23 s (bands at 6 k-points) on 4 vCPUs (AMD EPYC).", "Gaussian-process model of a hybrid's correction to the bands, 3 runs: 2 s each on 4 vCPUs (AMD EPYC), summing to 6 s.", "HSE06+SOC single point with band energies, 2 runs (10 atoms, 16 k-points, light settings): 2.1 min (bands at 12 k-points) and 3.2 min (bands at 18 k-points) on 16 vCPUs (AMD EPYC).", "BoltzTraP2, band interpolation and Boltzmann transport, 3 runs (10 atoms, 8 bands): from 21 s to 34 s (both of those: 439 irreducible k-points) on 4 vCPUs (Intel Xeon), summing to 84 s.", "Together these used 2.6 vCPU-hours."]}}